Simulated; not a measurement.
{"property": "XPS core-level shifts at a defect", "host": "monoclinic ZrO₂", "formula": "ZrO2", "space_group": "P2_1/c", "defect": "Ge on a site of Zr next to an interstitial F", "symbol": "Ge_Zr–F_i(-3)", "charge": -3, "series": ["Core-level shifts of F in monoclinic ZrO₂", "Core-level shifts of Ge in monoclinic ZrO₂", "Core-level shifts of the host's atoms around a guest on a site of Zr next to an interstitial F in monoclinic ZrO₂"], "method": "Every value is calculated by DFT, and not measured, in the plane-wave PAW program VASP 6.6.1. The cell has 144 sites, on a lattice from r²SCAN in our DFT code, with one mean-value k-point, a cutoff of 410 eV, a finer grid for the density than usual and the PAW files F, Ge_d_GW, O and Zr_sv. The start is the lowest state of this charge in an earlier search of many sites, shapes and spins, in r²SCAN and HSE06. Its relaxation is in the meta-GGA r²SCAN, as a closed shell. That state's bonds, charges and core levels are used to choose at most three atoms, within 5.5 Å of the defect. On that structure, r²SCAN, the screened hybrid HSE06 and the GGA PBEsol give each one's binding energy as the difference of two total energies (ΔSCF), without and with a whole core hole. Its electron leaves the cell, the valence electrons relax, and the atoms and the other core electrons are held. The hole has no spin, and there is no spin–orbit coupling. Such an energy holds a constant of the PAW file, so only its shift is given, from a reference in the same supercell. Our own code aligns each cell with the perfect one by its far atoms' core levels, and takes out the potential of a charged defect's images, as Kumagai and Oba's point charges (Phys. Rev. B 89, 195205) in the crystal's calculated static permittivity. Bader charges are from critic2, with the smooth valence density summed in the whole density's basins, so they can differ from all-electron ones. The warm-ups start from neutral atoms' density, which in a charged cell draws a harmless warning from VASP's mixer (BRMIX).", "definitions": "A positive shift is to a higher binding energy. It's that between two peaks of one sample, with one Fermi level, in the limit of few defects. A defect that moves the Fermi level also moves all the peaks together, which isn't counted. A charged defect's own potential is counted, with no screening by free carriers or by a nearby defect of the other sign. The initial-state part is from the Kohn–Sham core level in the ground state, and the screening part is the rest, which is negative where the electrons screen the hole better than at the reference. The final state is the one that an SCF with a closed shell reached, and there are no satellites, widths or intensities. Few atoms lie beside a dilute defect, so a shift doesn't show that its peak could be seen. A small v is a vacancy.", "lab_check": "This method missed its lab check, whose mark was a mean miss of 25%. On 36 shifts of a host's atom with one or two known bonds changed, r²SCAN's mean miss was 0.63 eV, or 56% of the measured shifts' mean size (59% in HSE06 and 52% in PBEsol). Of the 34 that were measured at 0.3 eV or more, it gave 33 the right sign and 1 almost no shift, but it gave the smaller shift of Si–H in silicon the wrong sign. All are lines of O, C, Si, Ge or As, so no metal's line was checked, and none was measured at a lone defect in a bulk crystal. They are of the same bond at a surface, at an interface or in a film, where its strain, screening and charge differ. Our shift was too large in 13 of the 14 where our defect was charged (mostly O–H), and too small in 15 of the 22 where it was neutral. On 6 shifts between two forms of a guest, mostly in heavily doped or implanted samples, r²SCAN's mean miss was 2.55 eV (89%), with every sign right. Most of that miss is from two shifts in SiO₂ between forms of opposite charge, which it made about 2.5 times too large.", "known_error": "In our tests in r²SCAN, a cell about twice as large moved 35 shifts at 16 charged defects by a mean 0.02 eV (1.5% of their mean size) and at most 0.08, and 12 shifts at 6 neutral ones by a mean 0.04 eV (6%) and at most 0.15, at a deep defect in silicon. A cutoff of 600 eV with harder PAW files for the light elements moved 20 shifts by a mean 0.01 eV (0.7%). Like atoms' core levels in the perfect cells differ by up to 0.04 eV, and mostly by under 0.01, so a shift of under 0.1 eV means little. Searching 61 defects again, with three times the random moves, found a lower state at 7 of their 183 stable charges (4%).", "lines": [{"line": "F 1s", "atom": "F1", "which": "the defect's own F", "neighbours_in_r²SCAN": "3 Zr at 2.20 to 2.65 Å and 6 O at 2.32 to 2.75 Å", "Bader_charge_in_r²SCAN_e": -0.81, "against": "the line of F_O(+1) in the same crystal", "shift_eV": {"r²SCAN": -2.51, "HSE06": -2.6, "PBEsol": -2.4}, "agreement_between_methods": "The three methods agree on the sign. They span 0.20 eV, or 8% of their mean size.", "parts_in_r²SCAN_eV": {"initial_state": -2.3, "screening": -0.21}, "alignment_and_images_included_in_r²SCAN_eV": -0.65, "reference_sites_in_r²SCAN": [{"neighbours": "3 Zr at 2.17 to 2.30 Å and 6 O at 2.50 to 2.80 Å", "Bader_charge_e": -0.81}]}, {"line": "Ge 2p", "atom": "Ge2", "which": "the defect's own Ge", "neighbours_in_r²SCAN": "3 O at 1.94 to 2.03 Å", "Bader_charge_in_r²SCAN_e": 1.41, "against": "the line of Ge_Zr(0) in the same crystal", "shift_eV": {"r²SCAN": -2.29, "HSE06": -2.39, "PBEsol": -2.09}, "agreement_between_methods": "The three methods agree on the sign. They span 0.30 eV, or 13% of their mean size.", "parts_in_r²SCAN_eV": {"initial_state": -2.33, "screening": 0.04}, "alignment_and_images_included_in_r²SCAN_eV": -0.39, "reference_sites_in_r²SCAN": [{"neighbours": "6 O at 1.86 to 2.18 Å", "Bader_charge_e": 2.47}]}, {"line": "O 1s", "atom": "O4", "which": "the O whose bonds the defect changes most, or one of several such, which is on or near a site of its own, 1.9 Å from the nearest part of the defect", "neighbours_in_r²SCAN": "1 Ge at 1.94 Å, 2 Zr at 2.07 to 2.12 Å and 1 F at 2.47 Å", "Bader_charge_in_r²SCAN_e": -1.3, "against": "the line of O on the same kind of site in the perfect crystal", "shift_eV": {"r²SCAN": -0.68, "HSE06": -0.72, "PBEsol": -0.66}, "shift_from_the_mean_line_of_all_its_sites_eV": {"r²SCAN": -0.91, "HSE06": -0.97, "PBEsol": -0.88}, "agreement_between_methods": "The three methods agree on the sign. They span 0.06 eV, or 9% of their mean size.", "parts_in_r²SCAN_eV": {"initial_state": -0.59, "screening": -0.09}, "alignment_and_images_included_in_r²SCAN_eV": -0.49, "reference_sites_in_r²SCAN": [{"share": 0.5, "neighbours": "4 Zr at 2.15 to 2.27 Å", "Bader_charge_e": -1.36, "shift_from_the_mean_eV": 0.22}, {"is_this_atom's": true, "share": 0.5, "neighbours": "3 Zr at 2.05 to 2.16 Å", "Bader_charge_e": -1.3, "shift_from_the_mean_eV": -0.22}]}], "structure_in_r²SCAN": {"shape": "One F lies between the sites, with 3 Zr at 2.20 to 2.65 Å and 6 O at 2.32 to 2.75 Å. One Ge lies 0.39 Å from a 7-fold site of Zr, with 3 O at 1.94 to 2.03 Å. Those two atoms are 2.87 Å apart.", "largest_force_eV_per_Å": 0.03, "triplet_above_the_closed_shell_at_this_structure_and_k_point_eV": 2.56, "nearest_and_most_shifted_atoms": {"columns": "atom, x, y and z (Å from the defect's middle), Bader charge (e), and initial-state shift (eV; F 1s, Ge 2p, O 1s and Zr 3d) from its own site in the perfect crystal, or for one of the defect's own atoms from its reference", "rows": ["F1 -0.189 -1.392 -0.304 -0.81 -2.30", "Ge2 0.189 1.392 0.304 +1.41 -2.33", "O3 -0.607 2.986 1.069 -1.31 -0.46", "O4 -1.573 0.588 0.189 -1.30 -0.59", "O5 -0.259 2.075 -1.549 -1.31 -0.34", "Zr6 0.931 -1.668 -2.182 +2.68 -0.51", "Zr7 -2.187 -1.298 0.781 +2.67 -0.11", "O8 -0.841 -2.773 1.442 -1.28 -0.71", "O9 -0.108 -3.399 -1.671 -1.30 -0.60", "O10 1.948 -0.337 -0.974 -1.28 -1.02", "O11 -0.747 -0.501 -2.603 -1.31 -0.39", "O12 1.337 -0.311 1.964 -1.31 -1.00", "Zr13 0.521 -3.858 0.371 +2.66 -0.41", "O14 2.318 2.597 -0.791 -1.33 -0.95", "O15 1.823 2.517 2.151 -1.32 -0.93", "O16 2.144 -2.824 -0.568 -1.35 -0.70", "Zr17 3.255 0.942 -1.845 +2.66 -0.71", "O18 4.070 0.271 0.078 -1.30 -0.65"]}, "references": {"F_O(+1)": "One F lies on a 3-fold site of O, with 3 Zr at 2.17 to 2.30 Å and 6 O at 2.50 to 2.80 Å. The site of O that holds F is of kind 2 of 2, which has 3 Zr at 2.05 to 2.16 Å in the perfect crystal.", "Ge_Zr(0)": "One Ge lies on a 7-fold site of Zr, with 6 O at 1.86 to 2.18 Å."}, "primitive_cell_Å": ["5.1534 0.0000 -0.0098", "0.0000 5.2249 0.0000", "-0.8617 0.0000 5.2606"], "supercell_matrix": [[-1, -2, -1], [1, -2, 1], [-2, 1, 1]], "nearest_image_Å": 12.5}, "run_times": ["r²SCAN relaxation in VASP, with core levels and a triplet's single point, 3 runs (144 to 145 atoms): 1,202 to 2,838 s each on 16 vCPUs (AMD EPYC).", "r²SCAN relaxation of the perfect cell in VASP, with core levels (144 atoms): 244 s on 16 vCPUs (Intel Xeon).", "r²SCAN single point in VASP, and its Bader charges in critic2, 4 runs (144 to 145 atoms): 307 to 491 s each on 16 vCPUs (AMD EPYC, Intel Xeon).", "r²SCAN single points without a core hole and with each, in VASP, from a semilocal warm-up, 4 runs (144 to 145 atoms): 432 to 835 s each on 16 vCPUs (AMD EPYC, Intel Xeon).", "HSE06 single point without a core hole, in VASP, from a semilocal warm-up, 4 runs (144 to 145 atoms): 681 to 1,371 s each on 16 vCPUs (AMD EPYC, Intel Xeon).", "HSE06 single point with a core hole, in VASP, from a semilocal warm-up, 7 runs (144 to 145 atoms): 877 to 1,761 s each on 16 vCPUs (AMD EPYC, Intel Xeon).", "PBEsol single points without a core hole and with each, in VASP, from a semilocal warm-up, 4 runs (144 to 145 atoms): 218 to 769 s each on 16 vCPUs (AMD EPYC).", "PBEsol single point without a core hole, in VASP, from a semilocal warm-up (144 atoms): 203 s on 16 vCPUs (AMD EPYC)."]}